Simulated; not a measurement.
{"formula": "SrPt2S4", "space_group": "P2_1/m", "property": "spin–orbit splittings at the band edges", "method": {"name": "r²SCAN with spin–orbit coupling", "program": "dft", "known_error": "In our tests on 11 semiconductors with no atom heavier than tellurium, r²SCAN's split-off energies were typically 5% under the measured ones (in Carrier and Wei, arXiv:cond-mat/0403409), while its gaps are usually too narrow, and its spin splittings have had only one test against measurement (Sakano et al., arXiv:1205.3005)."}, "notes": ["The bands, and so the gap, were made self-consistent with spin–orbit coupling, with no atom moved.", "The crystal has an inversion, which with time reversal keeps every level twofold, so no band's spins are split.", "Coordinates of k are in the reciprocal axes of the conventional cell.", "The remaining notes are on the crystal's structure and ground state.", "The gap in r²SCAN is typically 20 to 30% too narrow, by our tests."], "structure": {"cell": {"a": 6.748, "b": 6.879, "c": 6.829, "beta": 107.94}, "sites": [["Sr", "2e", 0.294, 0.25, 0.5018], ["Pt", "2a", 0, 0, 0], ["Pt", "2e", 0.5105, 0.25, 0.0013], ["S", "2e", 0.0232, 0.25, 0.7789], ["S", "2e", 0.7966, 0.25, 0.4902], ["S", "4f", 0.3602, 0.0075, 0.1449]], "relaxed_in": "r²SCAN", "starting_structure": "a guess, made by putting other elements into a known structure and scaling its cell"}, "values": {"r²SCAN_gap_without_the_coupling_eV": 1.33, "r²SCAN_gap_with_the_coupling_eV": 1.34, "valence_top_at": "near k = (0.28, 0.32, 0.14)", "conduction_bottom_at": "zone-boundary point k = (0.5, 0, −0.5)", "valence_spin_splitting_meV": 0, "valence_spin_splitting_coefficient_α_eV_Å": 0, "conduction_spin_splitting_meV": 0, "conduction_spin_splitting_coefficient_α_eV_Å": 0}, "ground_state": {"method": "r²SCAN", "program": "dft", "energy_above_hull_meV_per_atom": 80, "magnetic_order": "none"}, "notes_on_the_results": {"notes": ["Without the coupling, neither edge is a threefold level that lies clear of the other bands, so no split-off energy is given."]}, "run_times": {"this_property": ["r²SCAN+SOC single point with band energies (14 atoms, 36 k-points, with a search for the band edges over many further k-points): 18 s on 16 vCPUs (AMD EPYC)."]}}